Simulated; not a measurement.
{"formula": "Y6Sb2AsSe3", "space_group": "C2/m", "property": "optical response and colour of a metal", "method": {"name": "r²SCAN+rVV10", "program": "dft", "known_error": "In our tests on 21 metals, its reflectance near 633 nm missed the measured one by 4 percentage points in the median, but by 19 to 28 in copper, TiN and AuAl₂, and in an earlier test by 38 in VN."}, "notes": ["The spectrum is that of independent particles, without local fields or spin–orbit coupling. The free electrons' damping isn't calculated, but taken as 0.1 eV. The transitions between bands are smeared by 0.1 eV, and their lifetimes, which would smooth peaks and dips, are left out.", "A reflectance is a flat surface's at normal incidence, and the colour is that of its mirror reflection in daylight. They and ε are means over polarisations. The film is free-standing and has that mean ε, and the sunlight is AM1.5G. The sphere is far smaller than the wavelength, and a value for a range is a mean over photon energy.", "The lowest plasmon is taken as the first energy at which ε₁ rises through zero with an ε₂ under 2, or under 5 if that zero is sharp. The strongest peak of energy loss can lie far higher."], "structure": {"cell": {"a": 18.203, "b": 4.175, "c": 8.349, "beta": 102.81}, "sites": [["Y", "4i", 0.1605, 0, 0.0732], ["Y", "4i", 0.1622, 0, 0.59], ["Y", "4i", 0.4977, 0, 0.2371], ["Sb", "4i", 0.3328, 0, 0.6657], ["As", "2a", 0, 0, 0], ["Se", "2c", 0, 0, 0.5], ["Se", "4i", 0.3315, 0, 0.1646]], "relaxed_in": "r²SCAN+rVV10", "starting_structure": "a calculated one from the Alexandria database"}, "values": {"unscreened_plasma_energy_of_free_electrons_eV": 3.68, "least_unscreened_plasma_energy_over_polarisations_eV": 3.33, "polarisation_of_plasmon_and_onset": "in the direction in which the crystal conducts best", "lowest_plasmon_eV": 1.52, "interband_onset_eV": null, "width_of_clear_window_above_plasmon_eV": 0.0, "reflectance_percent": {"450 nm": 30, "550 nm": 25, "633 nm": 20, "650 nm": 19}, "permittivity_at_633_nm": {"ε1": 4.7, "ε2": 3.6}, "interband_ε2": {"0.5 eV": 30, "0.75 eV": 8.1, "1 eV": 3.4, "1.25 eV": 2.0, "1.5 eV": 1.9, "2 eV": 3.6, "3 eV": 7.9, "5 eV": 8.2}, "colour_CIELAB": {"L*": 57, "a*": -3, "b*": -8, "C*": 9}, "sunlight_absorbed_by_an_opaque_piece_percent": 57, "daylight_through_a_10_nm_film_percent": 60, "width_of_hyperbolic_range_eV": 0.0, "absorption_of_a_small_sphere_in_water_um2_per_um3": {"400 to 700 nm": 12, "700 to 1350 nm": 20}, "mean_interband_ε2_from_800_to_2500_nm": 6.4}, "ground_state": {"method": "r²SCAN+rVV10", "program": "dft", "energy_above_hull_meV_per_atom": 19, "magnetic_order": "none"}, "notes_on_the_results": {"notes": ["The free electrons' plasma energy is 3.68 eV (4.0 at 12° from a, 3.7 along b and 3.3 at 25° from c). The plasmon is given for light polarised in the direction in which the crystal conducts best. With the transitions between bands, the lowest plasmon lies at 1.52 eV, where that polarisation's ε₁ rises through zero and ε₂, with the free electrons' part, is 2.3. With such a loss a zero counts only if its width is under a fifth of its energy, and this one's width is 0.27 eV, which depends on the assumed damping.", "Up to 8 eV, the mean ε₂ of the transitions between bands has a local peak of 8.6 at 5.3 eV. For light polarised in the direction in which the crystal conducts best, the ε₂ of the transitions between bands is already over 1 at 0.3 eV, the lowest energy that is looked at, so no onset is given. It is over 1 at the plasmon, so no clear window, in which it would stay under 1, opens there.", "At 633 nm, depending on the polarisation, the reflectance runs from 19 to 22%, a contrast of 3 points.", "Between 0.5 and 5 eV, a small sphere of it in water absorbs with its most prominent peak at 1.34 eV, where its cross-section for each volume is 60 μm² per μm³ and ε is −3.2 + 2.1i for the polarisation that absorbs most. The sphere's plasmon needs ε₁ near −3.5 and a small ε₂.", "From 6.06 eV to 6.89 eV, ε₁ is negative for one polarisation and positive for another. But to count as hyperbolic it has to be larger in size than ε₂ in both, and no such range is 0.05 eV wide. Within that stretch it comes nearest at 6.69 eV, where ε is −1.0 + 7.4i at 51° from a and 1.0 + 7.4i at 38° from c."]}, "run_times": {"this_property": ["r²SCAN+rVV10 single point with independent-particle optics (12 atoms, 240 k-points, 120-point k-mesh for the optics, 197 bands, k·p interpolation between the k-points): 72 s on 16 vCPUs (AMD EPYC)."]}}